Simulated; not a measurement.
{"formula": "ZrVO4", "space_group": "Cmmm", "property": "magnetic ordering temperature, exchange couplings and magnons", "method": {"name": "r²SCAN+U (U = 1 eV on V) fit to collinear orders' energies, with a classical Monte Carlo", "program": "The DFT code and UppASD 6.0.2", "known_error": "On oxides and fluorides with a U it was mostly too low, and came within a quarter of the measured ordering temperature for 7 of 9 in our first test but only 1 of 11 in a second, where it gave 0.1 to 2 times the measured one, and it was far too high for a ferromagnetic iodide."}, "notes": ["These values belong to the calculated collinear order, which may well not be the real one, and another order would have others.", "The couplings are from the energies of collinear orders, with the relaxed crystal held. 20 runs were made, in cells of up to 24 atoms. The k-meshes have 75 to 160 points.", "The Curie–Weiss temperature is much rougher than an ordering temperature, and can have the wrong sign where couplings compete.", "A coupling's neighbours are the number of such pairs that an atom of its first site has, on average.", "With the same couplings, quantum spins S would have mean-field and Curie–Weiss temperatures (S + 1)/S times as large as these classical ones.", "With a U the couplings and magnons may still be too strong. Classical spins order too low, which can hide that in the temperature.", "The remaining notes are on the crystal's structure and ground state.", "r²SCAN+U can choose the wrong magnetic order, or give one to a crystal that really has none.", "A U can give moments to a compound with one d electron that really has none, as it does the metal SrVO₃, and VO₂, whose ions really pair."], "caution": "Some of these results are doubtful; see the notes after them.", "values": {"neel_temperature_K": 15, "mean_field_temperature_K": 74, "curie_weiss_temperature_K": 68, "model_keeps_the_order": true, "magnon_bandwidth_meV": 84, "fastest_magnon_speed_km_per_s": 2.9, "mean_spins_with_what_they_induce_μB": {"V": 1.0}, "chief_couplings": [{"pair": "V–V", "distance_Å": 3.15, "neighbours": 2, "spins": "parallel", "J_meV": 10.3}, {"pair": "V–V", "distance_Å": 4.65, "neighbours": 4, "spins": "half opposed", "J_meV": -0.04}, {"pair": "V–V", "distance_Å": 6.3, "neighbours": 2, "spins": "parallel", "J_meV": -1.1}, {"pair": "V–V", "distance_Å": 6.64, "neighbours": 2, "spins": "opposed", "J_meV": -0.34}, {"pair": "V–V", "distance_Å": 7.23, "neighbours": 4, "spins": "parallel", "J_meV": 0.02}]}, "structure": {"cell": {"a": 6.51, "b": 6.636, "c": 3.149}, "sites": [["Zr", "2a", 0, 0, 0], ["V", "2c", 0.5, 0, 0.5], ["O", "4h", 0.2104, 0, 0.5], ["O", "4i", 0, 0.3149, 0]], "relaxed_in": "r²SCAN+U (U = 1 eV on V)", "starting_structure": "a calculated one from the Alexandria database"}, "ground_state": {"method": "r²SCAN+U", "program": "dft", "energy_above_hull_meV_per_atom": 100, "magnetic_order": "antiferromagnetic", "kind_of_order_is_decided_in_this_method": false}, "notes_on_the_results": {"notes": ["They are fitted to E = −Σ J e·e over pairs of unit vectors, so a positive J favours parallel spins. There are 7 couplings, out to 7.2 Å, which take in those of longer bonds. Of the couplings, 2 are too small to tell from none, and taken as none. The fit misses the energies by 0.02 meV per spin, where those energies span 21 meV per spin.", "All of one atom's couplings add up to: V +19.1 meV. In such a sum each counts as positive where it favours this order. In the model, parallel spins lie 0.75 meV per spin above this order, with the structure held.", "This order isn't quite stable in the model, but cooling it in UppASD finds nothing that is lower by a thousandth of its energy.", "The magnons are from linear spin-wave theory without anisotropy. The lowest branch's long waves travel at up to 2.6 km/s. Another branch, with little or no gap, reaches 2.9 km/s, by the same theory in our own scripts. The second is taken as the magnons' speed.", "The remaining notes are on the crystal's structure and ground state.", "Another structure of this formula, one from Alexandria in space group P2/c, lies 94 meV per atom below the crystal.", "The magnetic order is undecided, since the lowest states are too close to rank with confidence.", "The gap depends on the order: in r²SCAN+U and on the same k-points, another state, with a net moment of 1.0 μB per formula unit, has a gap that is 0.12 eV narrower."]}, "run_times": {"this_property": ["r²SCAN+U single point, 10 runs (24 atoms, spin-polarised): from 8 s (80 k-points) to 27 s (75 k-points) on 16 vCPUs (AMD EPYC), summing to 2.4 min.", "r²SCAN+U single point, 10 runs (12 atoms, spin-polarised): from 11 s (5×5×5 k-mesh) to 30 s (140 k-points) on 4 vCPUs (AMD EPYC), summing to 3.6 min.", "UppASD, classical Heisenberg Monte Carlo temperature scan with the model's ground state and spin waves (4 spins and 28 couplings per cell, supercells of some thousands of spins): 24 s on 16 vCPUs (AMD EPYC).", "Together these used 59 vCPU-minutes."]}}